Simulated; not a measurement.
{"formula": "Ge2Sb2Te5", "space_group": "P-3m1", "property": "lattice thermal conductivity", "of": {"temperature_K": 300}, "method": {"name": "the phonons' Boltzmann equation with three-phonon, four-phonon and isotope scattering but none by electrons, and wave-like tunnelling between branches, on forces from r²SCAN+rVV10", "program": "The DFT code, phono3py 4.13 and FourPhonon 1.3, with our own scripts for the force constants", "known_error": "In our test of r²SCAN+rVV10 near 300 K on 14 crystals of layers or chains, and none of molecules, it was typically a factor of 1.4 from the measured value, and mostly too high. None of those was a metal or a magnet, or held hydrogen."}, "notes": ["The crystal is taken as perfectly ordered, and any mixing of its elements on one kind of site, as in a solid solution, would usually lower the conductivity, and greatly if their masses differ widely.", "The conductivity is a mean over directions, for the perfect lattice as it is at 0 K, whether or not that survives to this temperature.", "The force constants were fitted to the forces in 100 randomly displaced supercells, without the long-range forces of Born charges, which need a gap.", "Across weak bonds the value is the least sure: in three layered crystals, other random supercells moved it by 11 to 24%, and the ratio of the best direction to the worst by up to 37%.", "The strongest bonds set the cubic forces' share, which says little of a loosely held atom.", "The carriers' medians are weighted by the heat that each mode carries, and that of the free path needn't be the product of the other two. These medians follow whichever modes still carry the heat, so more scattering can raise them.", "The carriers' speed along a direction is only its part that way, and the figures that name no direction are of the mean.", "Branches are counted from the lowest at each wavevector.", "The phonons' mesh has 867 wavevectors, and a listed mode's share of the heat is that of all its equivalent wavevectors together. The modes nearest Γ also stand for the longer waves that the mesh misses, so their shares, and those of the lowest frequencies, depend on the mesh.", "Tunnelling between branches is in the conductivity, and is left out of the shares of the heat and of the medians. Tunnelling isn't calculated again for any figure in grains, with one isotope or without four-phonon scattering.", "The grains' walls are taken to scatter every phonon.", "The heat capacity and the diffusivity too are the vibrations' alone.", "The supercells' electrons are smeared by 0.2 eV, which weakens any anomaly that comes from the Fermi surface.", "Wavevectors q are in the reciprocal axes of the conventional cell.", "The values leave out spin–orbit coupling."], "caution": "Some of these results are doubtful; see the notes after them.", "values": {"conductivity_W_per_m_K": 1.5, "conductivity_by_axis_W_per_m_K": {"a": 1.9, "b": 1.9, "c": 0.64}, "isotopically_pure_conductivity_W_per_m_K": 1.5, "conductivity_in_100_nm_grains_W_per_m_K": 1.3, "lattice_thermal_diffusivity_mm2_per_s": 1.1, "isochoric_heat_capacity_MJ_per_m3_K": 1.34, "heat_carriers": {"median_free_path_nm": 8.6, "median_speed_km_per_s": 1.3, "median_lifetime_ps": 7.4, "percent_of_heat_capacity_that_carries_half_the_heat": 5.2}, "heat_carriers_along_the_best_direction": {"median_speed_km_per_s": 0.98, "median_lifetime_ps": 6.9, "percent_of_heat_capacity_that_carries_half_the_heat": 3.9}, "heat_carriers_along_the_worst_direction": {"median_speed_km_per_s": 0.89, "median_lifetime_ps": 11, "percent_of_heat_capacity_that_carries_half_the_heat": 0.47}, "frequency_below_which_heat_is_carried_cm-1": {"50%": 45, "90%": 88}, "percent_of_heat_by_frequency_cm-1": {"0 to 20": 19, "20 to 40": 25, "40 to 60": 28, "60 to 80": 17, "80 to 100": 3, "100 to 120": 2, "120 to 140": 2, "over 140": 4}, "percent_of_heat_by_branch": {"1": 16, "2": 14, "3": 14, "4": 7, "5": 8, "6": 7, "7 to 27": 33}, "modes_that_carry_the_most_heat": [{"branch": 3, "at": "q = (1/17, 0, 0)", "equivalent_wavevectors": 6, "frequency_cm-1": 18, "speed_km_per_s": 3.1, "lifetime_ps": 33, "percent_of_heat": 4.1}, {"branch": 1, "at": "q = (1/17, 0, 0)", "equivalent_wavevectors": 6, "frequency_cm-1": 10, "speed_km_per_s": 1.9, "lifetime_ps": 44, "percent_of_heat": 2.0}, {"branch": 2, "at": "q = (1/17, 0, 0)", "equivalent_wavevectors": 6, "frequency_cm-1": 10, "speed_km_per_s": 2.1, "lifetime_ps": 38, "percent_of_heat": 2.0}, {"branch": 2, "at": "q = (0, 1/17, 1/3)", "equivalent_wavevectors": 6, "frequency_cm-1": 12, "speed_km_per_s": 1.4, "lifetime_ps": 53, "percent_of_heat": 1.4}, {"branch": 1, "at": "q = (1/17, 0, 1/3)", "equivalent_wavevectors": 6, "frequency_cm-1": 11, "speed_km_per_s": 1.5, "lifetime_ps": 42, "percent_of_heat": 1.2}, {"branch": 2, "at": "q = (1/17, 1/17, 1/3)", "equivalent_wavevectors": 12, "frequency_cm-1": 19, "speed_km_per_s": 2.0, "lifetime_ps": 16, "percent_of_heat": 1.2}, {"branch": 3, "at": "q = (0, 0, 1/3)", "equivalent_wavevectors": 2, "frequency_cm-1": 15, "speed_km_per_s": 2.0, "lifetime_ps": 44, "percent_of_heat": 1.1}, {"branch": 6, "at": "q = (1/17, 1/17, 1/3)", "equivalent_wavevectors": 12, "frequency_cm-1": 39, "speed_km_per_s": 2.6, "lifetime_ps": 7.6, "percent_of_heat": 1.1}], "heat_capacity_weighted_anharmonic_linewidth_percent_of_frequency": 2.3, "cubic_forces_at_classical_thermal_displacements_percent_of_harmonic": 20, "four_phonon_percent_of_heat_carrying_phonons_scattering": 11, "tunnelling_percent_of_conductivity": 8}, "measured": ["Measured on Ge2Sb2Te5 (P-3m1): thermal conductivity 0.45 W/(m K) (film, 300 K, less the electrons' part, total conductivity less the Wiedemann-Franz electronic part).", "Measured on Ge2Sb2Te5 (P-3m1): thermal conductivity 0.47 W/(m K) (film, 295 K, less the electrons' part, time-domain thermoreflectance)."], "structure": {"cell": {"a": 4.212, "c": 17.708}, "sites": [["Ge", "2c", 0, 0, 0.3343], ["Sb", "2d", "1/3", "2/3", 0.1138], ["Te", "1a", 0, 0, 0], ["Te", "2d", "1/3", "2/3", 0.4136], ["Te", "2d", "1/3", "2/3", 0.7877]], "relaxed_in": "r²SCAN+rVV10", "starting_structure": "a calculated one from the Materials Project"}, "ground_state": {"method": "r²SCAN+rVV10", "program": "dft", "energy_above_hull_meV_per_atom": 29, "magnetic_order": "none"}, "notes_on_the_results": {"notes": ["In r²SCAN+rVV10 the crystal has no gap, or one of under 0.1 eV. Heat that electrons carry, which is most of a good metal's, is left out, and so is their scattering of phonons. In our test, InAs, InSb and black phosphorus, whose calculated gaps are under 0.1 eV, came within 13% of their measured conductivities. Cu, TiC and θ-TaN came within 15% of the lattice's part in published calculations that have that scattering, but W was 4 times as high. Al was about 2 to 3.5 times as high as published even without it.", "The conductivity would be 13% higher without four-phonon scattering, and 3% lower in the relaxation-time approximation.", "Our own correction for the longest sound waves, which phono3py's mesh samples poorly, gives 6% of the conductivity.", "A separate calculation of its harmonic spectrum, by frozen waves, found no imaginary mode at its own wavevectors.", "The remaining notes are on the crystal's structure and ground state.", "Another structure of this formula, one from the Materials Project in space group P-3m1 too but with its atoms arranged differently, lies 5 meV per atom below the crystal.", "The ground state's bands, in r²SCAN+rVV10, touch or overlap only slightly, and that functional can close a real gap.", "Spin–orbit coupling takes the ground state's density of states at the Fermi level from 0.06 to 0.03 per eV per atom."]}, "run_times": {"this_property": ["Drawing of randomly displaced supercells: 1 s on 4 vCPUs (Intel Xeon).", "r²SCAN+rVV10 single point, 104 runs: from 23 s (27 atoms, 32 k-points) to 4.1 min (45 atoms, 24 k-points) on 16 vCPUs, summing to 2.9 h.", "phono3py and FourPhonon, phonon Boltzmann transport with three-phonon scattering and randomly sampled four-phonon processes, after a fit of force constants to given forces (9 atoms, 867 three-phonon q-points): 2.4 min on 16 vCPUs (Intel Xeon).", "Together these used 47 vCPU-hours."]}}